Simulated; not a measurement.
{"formula": "TbZnSn2", "space_group": "P4/nmm", "property": "optical response and colour of a metal", "method": {"name": "r²SCAN", "program": "our DFT code", "known_error": "In our tests on 21 metals, its reflectance near 633 nm missed the measured one by 4 percentage points in the median, but by 19 to 28 in copper, TiN and AuAl₂, and in an earlier test by 38 in VN."}, "notes": ["The spectrum is that of independent particles, without local fields or spin–orbit coupling. The free electrons' damping isn't calculated, but taken as 0.1 eV. The transitions between bands are smeared by 0.1 eV, and their lifetimes, which would smooth peaks and dips, are left out.", "A reflectance is a flat surface's at normal incidence, and the colour is that of its mirror reflection in daylight. They and ε are means over polarisations. The film is free-standing and has that mean ε, and the sunlight is AM1.5G. The sphere is far smaller than the wavelength, and a value for a range is a mean over photon energy.", "The 4f electrons of Tb are held in the core, so every transition from or to them is missing.", "The lowest plasmon is taken as the first energy at which ε₁ rises through zero with an ε₂ under 2, or under 5 if that zero is sharp. The strongest peak of energy loss can lie far higher. Over 8 eV ε₁ often grazes zero, so the plasmon can be many eV wide, and another zero could have counted. Its energy hasn't been tested against measurement.", "The remaining notes are on the crystal's structure and ground state.", "Tb is calculated as trivalent, with its 4f electrons held in the core, so their moment and levels are left out. Its PAW file is pslibrary's, regenerated with an added f projector that was set by agreement with VASP.", "r²SCAN puts grey tin, the reference for Sn, about 0.1 eV per atom too far below white tin, the metal (against the real difference in Mehl et al., arXiv:2010.07168). So a metal's formation energy can be about 0.1 eV too high for each Sn atom, as our fit to measured intermetallics also finds, with a wide scatter. That changes its energy above the hull only where elemental Sn is a competing phase.", "The ground state's values with spin–orbit coupling are our DFT code's without it, plus the changes that VASP finds in r²SCAN, since our DFT code can't add it with our PAW files that hold 4f electrons in the core."], "structure": {"origin_choice": 2, "cell": {"a": 4.333, "c": 9.889}, "sites": [["Tb", "2c", 0.25, 0.25, 0.2493], ["Zn", "2a", 0.75, 0.25, 0], ["Sn", "2b", 0.75, 0.25, 0.5], ["Sn", "2c", 0.25, 0.25, 0.8223]], "relaxed_in": "r²SCAN", "starting_structure": "a calculated one from the Materials Project"}, "values": {"unscreened_plasma_energy_of_free_electrons_eV": 5.18, "least_unscreened_plasma_energy_over_polarisations_eV": 3.86, "polarisation_of_plasmon_and_onset": "across c", "lowest_plasmon_eV": 14.04, "interband_onset_eV": null, "reflectance_percent": {"450 nm": 59, "550 nm": 55, "633 nm": 54, "650 nm": 53}, "permittivity_at_633_nm": {"ε1": 4.9, "ε2": 24}, "interband_ε2": {"0.5 eV": 79, "0.75 eV": 32, "1 eV": 21, "1.25 eV": 16, "1.5 eV": 18, "2 eV": 24, "3 eV": 19, "5 eV": 6.9}, "colour_CIELAB": {"L*": 79, "a*": 0, "b*": -3, "C*": 3}, "sunlight_absorbed_by_an_opaque_piece_percent": 39, "daylight_through_a_10_nm_film_percent": 17, "width_of_hyperbolic_range_eV": 0.0, "absorption_of_a_small_sphere_in_water_um2_per_um3": {"400 to 700 nm": 11, "700 to 1350 nm": 6.2}, "mean_interband_ε2_from_800_to_2500_nm": 28}, "ground_state": {"method": "r²SCAN", "program": "our DFT code", "energy_above_hull_meV_per_atom": 27, "magnetic_order_without_4f_moments": "none"}, "notes_on_the_results": {"notes": ["The free electrons' plasma energy is 5.18 eV (5.7 across c and 3.9 along c). The plasmon is given for light polarised across c, where the crystal conducts best. That polarisation's ε₁ first rises through zero at 1.53 eV, but with an ε₂ of 18 that is too damped to count as a plasmon. The lowest zero that is sharp, or has little loss, is the plasmon at 14.04 eV.", "Up to 8 eV, the mean ε₂ of the transitions between bands has a local peak of 25 at 2.4 eV. For light polarised across c, the ε₂ of the transitions between bands is already over 1 at 0.3 eV, the lowest energy that is looked at, so no onset is given. A clear window, in which it stays under 1 just above the plasmon, is looked for only where the plasmon lies under 5 eV.", "At 633 nm, depending on the polarisation, it reflects 52% across c and 56% along c, a contrast of 3 points by the unrounded values.", "The absorption of a small sphere of it in water has no strong, clear peak between 0.5 and 5 eV, but rises to 68 μm² per μm³ by 5 eV. The sphere's plasmon needs ε₁ near −3.5 and a small ε₂.", "From 1.24 eV to 1.53 eV, ε₁ is negative for one polarisation and positive for another, and that is the widest of several such stretches. But to count as hyperbolic it has to be larger in size than ε₂ in both, and no such range is 0.05 eV wide. Within that stretch it comes nearest at 1.33 eV, where ε is −6.2 + 18i across c and 5.9 + 16i along c."]}, "run_times": {"this_property": ["Our DFT code, r²SCAN single point with independent-particle optics (8 atoms, 294 k-points, 63 empty bands): 14 min on 4 vCPUs (AMD EPYC)."]}}